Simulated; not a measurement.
{"reaction": "[Cu(H₂PO₄)(H₂O)₄]⁺ + H₂PO₄⁻ ⇌ [Cu(H₂PO₄)₂(H₂O)₃] + H₂O", "what": "Binding of H₂PO₄⁻, to give Cu(II) with 2 × phosphate, at a net charge of 0", "ligand": {"name": "phosphate", "as_a_neutral_molecule": "H₃PO₄", "SMILES_without_its_movable_protons,_and_with_its_donors_numbered": "[O-:1]P([O-:2])([O-:3])=[O:4]"}, "about": "An equilibrium in water at 25 °C and infinite dilution, of the sort that decides what wet etches, cleans and polishes dissolve and keep in solution. A complex here has one central atom, and is given in its lowest form found, with whatever number of bound waters that has. Ions and ligands are crossed to fill series, so many of these species would really precipitate, polymerise or react further, or form too slowly to be seen, and none of that is considered.", "series": ["Binding of H₂PO₄⁻, to give M(II) with 2 × phosphate, at a net charge of 0", "Binding of L, with a charge of −1, to give Cu(II) with 2 × L, at a net charge of 0", "Binding of H₂PO₄⁻, to give Cu(II) with n × phosphate, at a net charge of +2 − n"], "method": {"solvent": "There are two models of the water, both inside a continuum. The fuller one gives each solute 12 explicit outer waters, beyond any that are bound to its centre. The other has no outer waters. The continuum has no hydrogen bonds, and hydrates small or highly charged ions too weakly, so without outer waters a reaction that neutralises charge is often too favourable by many powers of ten.", "structures": "The learned potential OrbMol-v2, with a cheap continuum and corrections from DFT, searched the number of bound waters, the donors, the protons' places, the shape and the conformation. The lowest forms were then relaxed in B3LYP-D4 by PySCF, in C-PCM water with SMD's radii, with def2-SVP on H to F, def2-TZVP on heavier atoms (less the main groups' f functions), and diffuse functions on N, chalcogens and halogens. They were ranked by their free energy in ωB97M-V, the main method, less 8 kJ/mol for each bound water, which is our estimate of its gain from outer waters. The lowest was given outer waters, as were any close second and any likely form with one or two more bound waters, which may last only among outer ones. The lowest of those was then taken, by that method and the potential's vibrations, or by DFT's own where those were in doubt. It's used in every method. The model with no outer waters uses the form from which that cluster was begun, which needn't be its own lowest. Except under its clusters, a species is described below as it is with no outer waters.", "outer_waters": "The learned potential searched about 250 arrangements of the outer waters on that form, and B3LYP-D4 relaxed the whole of the likeliest cluster in which the solute keeps its protons and ligands. Its vibrations are from one-sided differences of DFT's forces, less the potential's estimate of their anharmonic error. A solute X has the chemical potential of X(H₂O)₁₂, less that of (H₂O)₁₂ at a twelfth of the liquid's concentration. One minimum so stands for the liquid's many arrangements. Bound waters may come off as it relaxes, which leaves more than 12 outer ones, and those further ones are subtracted at water's own chemical potential. The solute's conformation isn't searched again among the waters, so it may keep an inner hydrogen bond that they would really open. A free ligand, or an ion with only water's ligands, usually has the mean of two or three independent searches. Any CCSD(T) value with outer waters is ωB97M-V's, plus what CCSD(T) changes in the reaction without them, in which each proton is for this counted as H₃O⁺ less H₂O. There is none if a species has another form among the waters.", "free_energies": "All methods share the terms for nuclear motion: a rigid rotor with B3LYP-D4's unscaled harmonic vibrations, from differences of its forces, with Grimme's free-rotor entropy for modes under about 100 cm⁻¹. Small imaginary wavenumbers, which waters' nearly free turns often give, count as real. The terms include the spin's multiplicity and the symmetry number, which for a complex and its clusters is that of its donors on the nearest ideal polyhedron, halved if it's chiral and its ligand isn't. A linear complex has the whole molecule's, if that is larger. Other forms, conformers and orbital degeneracy aren't counted. Solutes are at 1 mol/L, and water is the pure liquid.", "energies": "Final energies are single points by PySCF, in the def2-TZVPD basis with density fitting, in SMD's continuum of water at 25 °C, with SMD18's radii for Br and I and at least 2 Å for each metal. Elements past Kr have def2's scalar-relativistic core potentials, and there is no other relativity, no spin–orbit coupling and no counterpoise correction. The second continuum is C-PCM, with 1.2 times the van der Waals radii (1.32 Å for H, and at least 2.4 Å for metals) and no surface tensions. The values in a vacuum are on the same structures. There most ions with two or more negative charges don't bind their last electrons, which only the basis holds in. Open shells are unrestricted. Several fillings of the centre's open shell were tried where its levels lie close.", "water": "With outer waters, a water molecule's chemical potential is the step from (H₂O)₁₂ to (H₂O)₁₃, by the means of about 16 searches of each. Without them, it's that of one molecule in the continuum, at 55.34 mol/L.", "properties": "Charges, spins and Wiberg's bond orders are of ωB97M-V's orbitals in SMD, in intrinsic atomic orbitals that are built on the free atoms' Hartree–Fock orbitals. The frontier levels are that calculation's too, where the lowest empty one is often a diffuse state, and the dipole is about the centre of mass.", "tests": "Of 464 species that were searched again with twice the starts, 13 came out over 14 kJ/mol lower with outer waters, which is 2.5 powers of ten in a constant, and 13 as much higher. The largest fall was 25 kJ/mol. Of 925 searches of outer waters on ions that had several, 1 ended over 25 kJ/mol above their middle one, or the lower of two. Such a stray is left out, but wouldn't be noticed in a complex with a ligand, which nearly always has only one. In 189 reactions with no outer waters, ωB97M-V/def2-QZVPPD was 2.9 kJ/mol from the main method on average (4.2% of their free energies' mean size). In 189 reactions with no outer waters, ωB97M-V by Psi4 was 0.9 kJ/mol from the main method on average (1.3% of their free energies' mean size).", "runs": "The runs below include those on rival forms, whose warnings needn't apply to the forms that are used."}, "results": [{"model": "with 12 outer waters", "equation": "[Cu(H₂PO₄)(H₂O)₄]⁺ + H₂PO₄⁻ ⇌ [Cu(H₂PO₄)₂(H₂O)₃] + H₂O", "known_error": "Against 553 binding constants that were measured, or follow from measured constants, ωB97M-V's values with 12 outer waters were 2.5 powers of ten off on average (50% of their mean size), with a mean error of +1.8. The other methods' average misses were: PBE0-D3(BJ) 3.3, r²SCAN-D4 2.9, CCSD(T) 2.5 (on 131). Between like-charged cases that differ only in the ion or the ligand, the 2741 changes were off by 67% of their measured mean size, and 92% of the 1754 of a power of ten or more had the right sign. Within one oxidation state, the 2708 changes were off by 67% of their measured mean size, and 92% of the 1736 of a power of ten or more had the right sign. The check of ωB97M-V, whose marks were 2 powers of ten, 50% and 85%, was missed. For the 270 with a ligand that we class, like this one, as binding by one donor, the mean error was +0.3, with a standard deviation of 1.9. For the 47 with this case's charges, the mean error was +0.0, with a standard deviation of 2.1. For the 59 with this ion, the mean error was +2.8, with a standard deviation of 2.0. For the 30 with this ligand, the mean error was −0.5, with a standard deviation of 2.0.", "scatter": "Independent searches of one solute's outer waters scatter by about 6 kJ/mol, which here is a standard deviation of about 1.5 in the value.", "log₁₀ K of binding": {"ωB97M-V": 2.9, "PBE0-D3(BJ)": 5.0, "r²SCAN-D4": 3.0}, "agreement": "The 3 methods agree in sign, and span 2.1, or 72% of ωB97M-V's value. They share the structures and the model of the water, whose errors aren't in that spread."}, {"model": "with no outer waters", "equation": "[Cu(H₂PO₄)(H₂O)₅]⁺ + H₂PO₄⁻ ⇌ [Cu(H₂PO₄)₂(H₂O)₄] + H₂O", "known_error": "Against 553 binding constants that were measured, or follow from measured constants, ωB97M-V's values with no outer waters were 9.3 powers of ten off on average (185% of their mean size), with a mean error of +9.3. The other methods' average misses were: PBE0-D3(BJ) 10.0, r²SCAN-D4 10.1, LC-ωPBE-D3(BJ) 10.4, CCSD(T) 9.1 (on 188). Between like-charged cases that differ only in the ion or the ligand, the 2741 changes were off by 121% of their measured mean size, and 93% of the 1754 of a power of ten or more had the right sign. Within one oxidation state, the 2708 changes were off by 120% of their measured mean size, and 93% of the 1736 of a power of ten or more had the right sign. The check of ωB97M-V, whose marks were 2 powers of ten, 50% and 85%, was missed. For the 270 with a ligand that we class, like this one, as binding by one donor, the mean error was +6.9, with a standard deviation of 5.1. For the 47 with this case's charges, the mean error was +7.4, with a standard deviation of 4.2. For the 59 with this ion, the mean error was +9.6, with a standard deviation of 5.4. For the 30 with this ligand, the mean error was +6.5, with a standard deviation of 3.8.", "log₁₀ K of binding": {"ωB97M-V": 7.8, "PBE0-D3(BJ)": 8.4, "r²SCAN-D4": 8.8, "LC-ωPBE-D3(BJ)": 8.6}, "agreement": "The 4 methods agree in sign, and span 1.0, or 13% of ωB97M-V's value. They share the structures and the model of the water, whose errors aren't in that spread.", "in_another_continuum": {"ωB97M-V in C-PCM": 11.4}}], "free_energy's_parts_kJ_per_mol": {"ωB97M-V energy in a vacuum": -565.6, "ωB97M-V SMD solvation": 493.0, "B3LYP-D4 nuclear motion, with spin and symmetry": 27.8, "total with no outer waters": -44.8, "ωB97M-V change to the model with outer waters": 28.2, "total with 12 outer waters": -16.5}, "species": [{"species": "[Cu(H₂PO₄)(H₂O)₅]⁺", "spin": "doublet", "spins_tried": ["doublet"], "ωB97M-V_⟨S²⟩": 0.751, "coordination_number": 6, "shape": "octahedral", "opposite_each_other": ["H₂O and H₂O", "H₂O and H₂O", "H₂O and phosphoryl O of H₂PO₄"], "bonds_to_the_centre": [{"donor": "phosphoryl O of H₂PO₄", "B3LYP-D4_lengths_Å": [1.967], "ωB97M-V_bond_orders": [0.22]}, {"donor": "H₂O", "B3LYP-D4_lengths_Å": [2.03, 2.038, 2.046, 2.343, 2.374], "ωB97M-V_bond_orders": [0.17, 0.18, 0.16, 0.07, 0.07]}], "ωB97M-V_charges_e": {"Cu": 1.46, "H₂PO₄": -0.74, "H₂O, on average": 0.06}, "ωB97M-V_spin_on_the_centre": 0.8, "the_ligands'_movable_protons_are_on": {"phosphoryl O": 2}, "most_positive_proton": {"on": "O", "ωB97M-V_charge_e": 0.44, "B3LYP-D4_bond_length_Å": 0.973}, "ωB97M-V_levels_eV": {"highest filled": -10.858, "lowest empty": -0.844}, "ωB97M-V_dipole_D": 14.89, "ωB97M-V_SMD_solvation_energy_kJ_per_mol": -379.0, "B3LYP-D4_zero_point_energy_kJ_per_mol": 424.8, "symmetry_number": 4, "searched": {"relaxations by the learned potential": 660, "constitutions ranked by DFT": 56, "forms that DFT began to relax": 10}, "other_forms": [{"form": "[Cu(H₂PO₄)(H₂O)₄]⁺", "spin": "doublet", "shape": "square pyramidal", "donors": {"phosphoryl O of H₂PO₄": 1, "H₂O": 4}, "the_ligands'_movable_protons_are_on": {"phosphoryl O": 2}, "free_energy_above_it_with_no_outer_waters_kJ_per_mol": {"ωB97M-V": 0.6, "PBE0-D3(BJ)": -4.1, "r²SCAN-D4": -1.6, "LC-ωPBE-D3(BJ)": -6.8}}, {"form": "[Cu(H₂PO₄)(H₂O)₃]⁺", "spin": "doublet", "shape": "square planar", "donors": {"phosphoryl O of H₂PO₄": 1, "H₂O": 3}, "the_ligands'_movable_protons_are_on": {"phosphoryl O": 2}, "free_energy_above_it_with_no_outer_waters_kJ_per_mol": {"ωB97M-V": 11.9, "PBE0-D3(BJ)": 6.1, "r²SCAN-D4": 12.6, "LC-ωPBE-D3(BJ)": 1.0}}], "its_clusters_with_outer_waters": [{"its_form_in_this_cluster": {"form": "[Cu(H₂PO₄)(H₂O)₄]⁺", "spin": "doublet", "shape": "square pyramidal", "donors": {"phosphoryl O of H₂PO₄": 1, "H₂O": 4}, "the_ligands'_movable_protons_are_on": {"phosphoryl O": 2}}, "hydrogen_bonds_given_to_the_outer_waters": 9, "hydrogen_bonds_taken_from_them": 6, "ωB97M-V_charge_on_them_e": 0.47, "B3LYP-D4_bonds_to_the_centre_Å": {"phosphoryl O of H₂PO₄": [1.955], "H₂O": [1.984, 2.032, 2.055, 2.223]}, "ωB97M-V_chemical_potential_less_that_with_no_outer_waters_kJ_per_mol": -30.5}]}, {"species": "H₂PO₄⁻", "spin": "singlet", "the_ligands'_movable_protons_are_on": {"phosphoryl O": 2}, "most_positive_proton": {"on": "O", "ωB97M-V_charge_e": 0.425, "B3LYP-D4_bond_length_Å": 0.972}, "ωB97M-V_most_negative_donor's_charge_e": -1.15, "ωB97M-V_levels_eV": {"highest filled": -10.237, "lowest empty": 0.925}, "ωB97M-V_dipole_D": 7.3, "ωB97M-V_SMD_solvation_energy_kJ_per_mol": -314.3, "B3LYP-D4_zero_point_energy_kJ_per_mol": 95.9, "symmetry_number": 1, "searched": {"relaxations by the learned potential": 176, "constitutions ranked by DFT": 1, "forms that DFT began to relax": 2}, "its_clusters_with_outer_waters": [{"hydrogen_bonds_given_to_the_outer_waters": 2, "hydrogen_bonds_taken_from_them": 7, "ωB97M-V_charge_on_them_e": -0.21, "ωB97M-V_chemical_potential_less_that_with_no_outer_waters_kJ_per_mol": -25.5}, {"hydrogen_bonds_given_to_the_outer_waters": 2, "hydrogen_bonds_taken_from_them": 8, "ωB97M-V_charge_on_them_e": -0.24, "ωB97M-V_chemical_potential_less_that_with_no_outer_waters_kJ_per_mol": -30.9}, {"hydrogen_bonds_given_to_the_outer_waters": 2, "hydrogen_bonds_taken_from_them": 6, "ωB97M-V_charge_on_them_e": -0.21, "ωB97M-V_chemical_potential_less_that_with_no_outer_waters_kJ_per_mol": -27.9}]}, {"species": "[Cu(H₂PO₄)₂(H₂O)₄]", "spin": "doublet", "spins_tried": ["doublet"], "ωB97M-V_⟨S²⟩": 0.751, "coordination_number": 6, "shape": "octahedral", "opposite_each_other": ["H₂O and H₂O", "H₂O and phosphoryl O of H₂PO₄", "H₂O and phosphoryl O of H₂PO₄"], "bonds_to_the_centre": [{"donor": "phosphoryl O of H₂PO₄", "B3LYP-D4_lengths_Å": [1.981, 2.011], "ωB97M-V_bond_orders": [0.22, 0.2]}, {"donor": "H₂O", "B3LYP-D4_lengths_Å": [2.023, 2.06, 2.328, 2.453], "ωB97M-V_bond_orders": [0.18, 0.16, 0.07, 0.06]}], "ωB97M-V_charges_e": {"Cu": 1.44, "H₂PO₄, on average": -0.8, "H₂O, on average": 0.04}, "ωB97M-V_spin_on_the_centre": 0.79, "the_ligands'_movable_protons_are_on": {"phosphoryl O": 4}, "most_positive_proton": {"on": "O", "ωB97M-V_charge_e": 0.441, "B3LYP-D4_bond_length_Å": 0.973}, "ωB97M-V_levels_eV": {"highest filled": -10.655, "lowest empty": -0.673}, "ωB97M-V_dipole_D": 11.18, "ωB97M-V_SMD_solvation_energy_kJ_per_mol": -169.5, "B3LYP-D4_zero_point_energy_kJ_per_mol": 463.7, "symmetry_number": 2, "searched": {"relaxations by the learned potential": 924, "constitutions ranked by DFT": 89, "forms that DFT began to relax": 10}, "other_forms": [{"form": "[Cu(H₂PO₄)₂(H₂O)₃]", "spin": "doublet", "shape": "square pyramidal", "donors": {"phosphoryl O of H₂PO₄": 2, "H₂O": 3}, "the_ligands'_movable_protons_are_on": {"phosphoryl O": 4}, "free_energy_above_it_with_no_outer_waters_kJ_per_mol": {"ωB97M-V": -3.3, "PBE0-D3(BJ)": -5.6, "r²SCAN-D4": -3.4, "LC-ωPBE-D3(BJ)": -8.4}}], "B3LYP-D4_harmonic_wavenumbers_cm⁻¹": "41 49 54 67 85 93 106 112 128 132 140 146 148 151 164 174 176 194 200 235 239 279 302 328 340 356 367 372 375 394 399 403 408 423 478 484 495 507 516 528 538 620 630 652 677 807 846 850 892 901 931 991 995 1018 1040 1123 1142 1164 1253 1577 1582 1599 1606 2999 3206 3490 3573 3734 3742 3744 3763 3787 3806 3818 3840", "B3LYP-D4_atoms_Å": "Cu 0.000 0.000 0.000; O 0.829 -1.009 -1.489; P 0.732 -2.527 -1.520; O 1.337 -3.076 -2.880; O -0.653 -3.091 -1.378; O 1.722 -3.129 -0.420; O 0.251 -1.547 1.260; P -0.900 -2.208 2.024; O -1.536 -3.324 1.098; O -0.303 -3.018 3.263; O -1.915 -1.257 2.571; O -2.146 -0.709 -0.953; O 2.042 0.958 0.573; O -0.985 0.990 1.464; O -0.295 1.622 -1.234; H 2.209 -2.716 -3.120; H 1.495 -2.720 0.448; H -1.223 -3.291 0.140; H 0.293 -3.749 3.023; H -1.843 -1.600 -1.225; H -2.815 -0.872 -0.271; H 2.069 1.219 1.507; H 2.755 0.306 0.482; H -1.470 0.287 1.980; H -1.661 1.594 1.115; H -1.084 1.447 -1.776; H 0.432 1.726 -1.871", "its_clusters_with_outer_waters": [{"its_form_in_this_cluster": {"form": "[Cu(H₂PO₄)₂(H₂O)₃]", "spin": "doublet", "shape": "square pyramidal", "donors": {"phosphoryl O of H₂PO₄": 2, "H₂O": 3}, "the_ligands'_movable_protons_are_on": {"phosphoryl O": 4}}, "hydrogen_bonds_given_to_the_outer_waters": 8, "hydrogen_bonds_taken_from_them": 8, "ωB97M-V_charge_on_them_e": 0.22, "B3LYP-D4_bonds_to_the_centre_Å": {"phosphoryl O of H₂PO₄": [1.964, 1.972], "H₂O": [2.021, 2.041, 2.294]}, "ωB97M-V_chemical_potential_less_that_with_no_outer_waters_kJ_per_mol": -39.4}], "the_first_cluster's_B3LYP-D4_atoms_Å": "Cu 0.000 0.000 0.000; O 0.440 -0.590 -1.821; P -0.108 -1.737 -2.671; O -0.329 -1.237 -4.147; O -1.410 -2.324 -2.193; O 1.022 -2.838 -2.792; O 0.155 -1.835 0.705; P -0.988 -2.680 1.280; O -1.694 -3.446 0.098; O -0.392 -3.803 2.205; O -1.970 -1.869 2.089; O -3.456 -0.545 -1.928; O 2.117 0.642 0.607; O -0.745 0.534 1.823; O -0.515 1.807 -0.744; H 0.448 -0.733 -4.568; H 1.540 -2.978 -1.929; H -1.578 -3.010 -0.817; H 0.348 -4.362 1.788; H -2.755 -1.236 -2.012; H -3.596 -0.430 -0.953; H 2.145 0.633 1.593; H 2.832 0.048 0.284; H -1.260 -0.258 2.120; H -1.404 1.270 1.738; H -0.979 1.688 -1.629; H 0.313 2.324 -0.918; O 2.707 0.593 -2.709; H 2.665 1.499 -2.344; H 1.878 0.173 -2.365; O 3.958 -0.908 -0.759; H 3.705 -0.384 -1.558; H 4.920 -0.833 -0.673; O 1.576 -5.154 1.145; H 1.274 -5.900 0.603; H 1.969 -4.511 0.509; O 1.619 0.589 3.298; H 0.695 0.659 2.975; H 1.773 1.397 3.811; O -1.916 1.447 -2.955; H -2.537 0.754 -2.605; H -1.384 0.978 -3.618; O -3.833 -0.202 0.755; H -3.217 -0.808 1.222; H -3.481 0.694 0.920; O 1.678 0.063 -5.183; H 1.386 0.863 -5.647; H 2.148 0.384 -4.372; O -2.541 2.362 1.044; H -1.908 2.491 0.304; H -2.716 3.237 1.421; O 2.245 -3.039 -0.499; H 1.535 -2.563 0.001; H 2.985 -2.390 -0.561; O 1.992 2.787 -1.023; H 2.204 2.148 -0.298; H 2.297 3.656 -0.723; O -5.754 -1.279 -3.237; H -4.925 -1.001 -2.774; H -5.902 -0.596 -3.907; O -1.731 -1.615 4.833; H -1.824 -1.713 3.858; H -2.390 -0.947 5.074"}], "run_times": ["a search by a learned potential (OrbMol-v2, with a cheap continuum), with single points by B3LYP-D4 in C-PCM water in PySCF, 2 runs (23 to 24 atoms): 399 to 761 s each on 16 vCPUs (AMD EPYC).", "relaxation of the likeliest forms by B3LYP-D4 in C-PCM water, in PySCF, 3 runs (23 to 27 atoms): 801 to 1,182 s each on 16 vCPUs (AMD EPYC).", "a search by a learned potential (OrbMol-v2, with a cheap continuum), with single points and forces by B3LYP-D4 in C-PCM water in PySCF, 4 runs (23 to 27 atoms): 478 to 1,507 s each on 16 vCPUs (AMD EPYC).", "relaxation of the likeliest forms by B3LYP-D4 in C-PCM water, in PySCF (20 atoms): 170 s on 8 vCPUs (AMD EPYC).", "a search by a learned potential (OrbMol-v2, with a cheap continuum), with single points by B3LYP-D4 in C-PCM water in PySCF, 2 runs (3 to 7 atoms): 18 to 44 s each on 8 vCPUs (AMD EPYC).", "relaxation of the likeliest forms by B3LYP-D4 in C-PCM water, in PySCF, 2 runs (3 to 7 atoms): 17 to 50 s each on 4 vCPUs (AMD EPYC).", "vibrations by B3LYP-D4 in C-PCM water, in PySCF, 2 runs (3 to 7 atoms): 5 to 67 s each on 4 vCPUs (AMD EPYC).", "def2-TZVPD single points in PySCF, in four functionals in SMD water, and in ωB97M-V also in C-PCM and a vacuum, 8 runs (3 to 23 atoms): 11 to 1,493 s each on 4 vCPUs (AMD EPYC, Intel Xeon).", "vibrations by B3LYP-D4 in C-PCM water, in PySCF, 3 runs (17 to 23 atoms): 360 to 924 s each on 16 vCPUs (AMD EPYC, Intel Xeon).", "a search of outer waters by a learned potential (OrbMol-v2, with a cheap continuum), 6 runs (43 to 63 atoms): 651 to 1,324 s each on 32 vCPUs (AMD EPYC, Intel Xeon).", "relaxation with outer waters by B3LYP-D4 in C-PCM water, in PySCF, 3 runs (59 to 63 atoms): 1,366 to 3,182 s each on 32 vCPUs (AMD EPYC, Intel Xeon).", "vibrations with outer waters by B3LYP-D4 in C-PCM water, in PySCF, 15 runs (43 to 63 atoms): 1,238 to 3,519 s each on 32 vCPUs (AMD EPYC, Intel Xeon).", "def2-TZVPD single points in PySCF, in three functionals in SMD water, 3 runs (59 to 63 atoms): 1,523 to 2,351 s each on 32 vCPUs (AMD EPYC, Intel Xeon).", "relaxation with outer waters by B3LYP-D4 in C-PCM water, in PySCF, 3 runs (43 atoms): 320 to 361 s each on 16 vCPUs (AMD EPYC, Intel Xeon).", "def2-TZVPD single points in PySCF, in three functionals in SMD water, 3 runs (43 atoms): 411 to 801 s each on 16 vCPUs (AMD EPYC).", "def2-TZVPD single points in PySCF, in four functionals in SMD water, and in ωB97M-V also in C-PCM and a vacuum, 5 runs (24 to 27 atoms): 1,180 to 1,822 s each on 8 vCPUs (AMD EPYC).", "vibrations by B3LYP-D4 in C-PCM water, in PySCF, 2 runs (24 to 27 atoms): 719 to 1,087 s each on 32 vCPUs (AMD EPYC)."]}